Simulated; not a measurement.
{"formula": "Li4AsF", "space_group": "Cmc2_1", "property": "spin–orbit splittings at the band edges", "method": {"name": "r²SCAN with spin–orbit coupling", "program": "dft", "known_error": "In our tests on 11 semiconductors with no atom heavier than tellurium, r²SCAN's split-off energies were typically 5% under the measured ones (in Carrier and Wei, arXiv:cond-mat/0403409), while its gaps are usually too narrow, and its spin splittings have had only one test against measurement (Sakano et al., arXiv:1205.3005)."}, "notes": ["The bands, and so the gap, were made self-consistent with spin–orbit coupling, with no atom moved.", "Coordinates of k are in the reciprocal axes of the conventional cell.", "The remaining notes are on the crystal's structure and ground state.", "The gap in r²SCAN is typically 20 to 30% too narrow, by our tests."], "structure": {"cell": {"a": 4.317, "b": 13.505, "c": 5.404}, "sites": [["Li", "4a", 0, 0.0322, 0], ["Li", "4a", 0, 0.1779, 0.4019], ["Li", "4a", 0, 0.2017, 0.8941], ["Li", "4a", 0, 0.4272, 0.1644], ["As", "4a", 0, 0.3638, 0.6492], ["F", "4a", 0, 0.0864, 0.6712]], "relaxed_in": "r²SCAN", "starting_structure": "a calculated one from the Alexandria database"}, "values": {"r²SCAN_gap_without_the_coupling_eV": 2.36, "r²SCAN_gap_with_the_coupling_eV": 2.36, "valence_top_at": "zone-boundary point k = (0, 1, 0)", "conduction_bottom_at": "Γ", "valence_spin_splitting_meV": 0, "valence_spin_splitting_coefficient_α_eV_Å": 0.05, "conduction_spin_splitting_meV": 0, "conduction_spin_splitting_coefficient_α_eV_Å": "under 0.05"}, "ground_state": {"method": "r²SCAN", "program": "dft", "energy_above_hull_meV_per_atom": 55, "magnetic_order": "none"}, "notes_on_the_results": {"notes": ["Without the coupling, neither edge is a threefold level that lies clear of the other bands, so no split-off energy is given.", "Spins at the valence edge: the band's two branches lie within 1 meV of each other. Near the zone-boundary point k = (0, 1, 0) they part by 2αk, with a linear coefficient α of 0.05 eV Å along [1 0 0] and next to nothing across it. The spins keep mostly to one axis, along [0 1 0]. Their component along it makes up 100% of their squared length, with each direction of k weighted by its splitting squared. Rashba's pattern makes up 46% of the spins' squared length, with the same weights.", "Spins at the conduction edge: the band's two branches lie within 1 meV of each other. Near Γ they have no splitting that is linear in k, or one with a coefficient under 0.05 eV Å. The fit gives about 0.005, which is too small to be resolved here."]}, "run_times": {"this_property": ["r²SCAN+SOC single point with band energies (12 atoms, 72 k-points, with a search for the band edges over many further k-points): 29 s on 16 vCPUs (Intel Xeon)."]}}